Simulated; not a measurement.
{"formula": "W3GaAl3Ge2", "space_group": "C2", "property": "optical response and colour of a metal", "method": {"name": "r²SCAN", "program": "dft", "known_error": "In our tests on 21 metals, its reflectance near 633 nm missed the measured one by 4 percentage points in the median, but by 19 to 28 in copper, TiN and AuAl₂, and in an earlier test by 38 in VN."}, "notes": ["The spectrum is that of independent particles, without local fields or spin–orbit coupling. The free electrons' damping isn't calculated, but taken as 0.1 eV. The transitions between bands are smeared by 0.1 eV, and their lifetimes, which would smooth peaks and dips, are left out.", "A reflectance is a flat surface's at normal incidence, and the colour is that of its mirror reflection in daylight. They and ε are means over polarisations. The film is free-standing and has that mean ε, and the sunlight is AM1.5G. The sphere is far smaller than the wavelength, and a value for a range is a mean over photon energy.", "The lowest plasmon is taken as the first energy at which ε₁ rises through zero with an ε₂ under 2, or under 5 if that zero is sharp. The strongest peak of energy loss can lie far higher. Over 8 eV ε₁ often grazes zero, so the plasmon can be many eV wide, and another zero could have counted. Its energy hasn't been tested against measurement."], "structure": {"cell": {"a": 4.83, "b": 8.357, "c": 6.672, "beta": 90.31}, "sites": [["W", "2a", 0, 0, 0], ["W", "4c", 0.2333, 0.7679, 0.6611], ["Ga", "2a", 0, 0.6697, 0], ["Al", "2a", 0, 0.3376, 0], ["Al", "4c", 0.2434, 0.098, 0.6704], ["Ge", "4c", 0.2345, 0.4353, 0.6688]], "relaxed_in": "r²SCAN", "starting_structure": "a calculated one, made by putting other elements into a structure from the Materials Project or the Crystallography Open Database and relaxing it with the learned potential PET-OMat"}, "values": {"unscreened_plasma_energy_of_free_electrons_eV": 2.85, "least_unscreened_plasma_energy_over_polarisations_eV": 2.28, "polarisation_of_plasmon_and_onset": "in the direction in which the crystal conducts best", "lowest_plasmon_eV": 20.13, "interband_onset_eV": null, "reflectance_percent": {"450 nm": 42, "550 nm": 44, "633 nm": 46, "650 nm": 46}, "permittivity_at_633_nm": {"ε1": 13, "ε2": 17}, "interband_ε2": {"0.5 eV": 21, "0.75 eV": 14, "1 eV": 21, "1.25 eV": 20, "1.5 eV": 16, "2 eV": 17, "3 eV": 14, "5 eV": 18}, "colour_CIELAB": {"L*": 72, "a*": 2, "b*": 2, "C*": 3}, "sunlight_absorbed_by_an_opaque_piece_percent": 54, "daylight_through_a_10_nm_film_percent": 27, "width_of_hyperbolic_range_eV": 0.0, "absorption_of_a_small_sphere_in_water_um2_per_um3": {"400 to 700 nm": 9.1, "700 to 1350 nm": 4.3}, "mean_interband_ε2_from_800_to_2500_nm": 18}, "ground_state": {"method": "r²SCAN", "program": "dft", "energy_above_hull_meV_per_atom": 42, "magnetic_order": "none"}, "notes_on_the_results": {"notes": ["The free electrons' plasma energy is 2.85 eV (3.6 along c, 2.5 along a and 2.3 along b). The plasmon is given for light polarised in the direction in which the crystal conducts best. That polarisation's ε₁ first rises through zero at 0.75 eV, but with an ε₂ of 11 that is too damped to count as a plasmon. The lowest zero that is sharp, or has little loss, is the plasmon at 20.13 eV.", "Up to 8 eV, the mean ε₂ of the transitions between bands has local peaks of 22 at 1.1 eV and 21 at 5.8 eV. For light polarised in the direction in which the crystal conducts best, the ε₂ of the transitions between bands is already over 1 at 0.3 eV, the lowest energy that is looked at, so no onset is given. A clear window, in which it stays under 1 just above the plasmon, is looked for only where the plasmon lies under 5 eV.", "The absorption of a small sphere of it in water has no strong, clear peak between 0.5 and 5 eV, but rises to 24 μm² per μm³ by 5 eV. The sphere's plasmon needs ε₁ near −3.5 and a small ε₂.", "From 0.38 eV to 0.74 eV, ε₁ is negative for one polarisation and positive for another, and that is the widest of several such stretches. But to count as hyperbolic it has to be larger in size than ε₂ in both, and no such range is 0.05 eV wide. Within that stretch it comes nearest at 0.66 eV, where ε is −8.7 + 13i nearly perpendicular to the ab plane and 14 + 22i along b."]}, "run_times": {"this_property": ["r²SCAN single point with independent-particle optics (9 atoms, 486 k-points, 104 bands, k·p interpolation between the k-points): 2.2 min on 4 vCPUs (AMD EPYC)."]}}